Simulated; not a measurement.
{"formula": "Sc6Co2Ge", "space_group": "Immm", "property": "Bader charges", "method": {"name": "r²SCAN, with Bader's analysis of the density", "program": "our DFT code", "known_error": "In our tests on over 100 crystals, our DFT code's and VASP's mean charges of an element differed by 0.01 e in the median, and by about 0.3 e at most, in perchlorates, where our DFT code's match a calculation with all the electrons."}, "notes": ["Sites are numbered by element in the order of the structure's list, and are given only where an element's atoms differ by 0.05 e or more.", "A Bader charge is not an oxidation state: in a salt it's usually smaller, and in an alloy it also counts how the atoms share the space.", "Our own script averages the atoms' charges, and gives any maximum of the density on a bond between two like atoms of a non-metal or metalloid to those atoms.", "Electrons between the atoms, as in an electride, count as an atom's unless the density has a maximum there.", "The remaining notes are on the crystal's structure and ground state.", "r²SCAN puts the magnetic metals Cr, Fe and Co too low in energy beside many of their compounds, so one that has been made can seem unstable, most of all where that element is among its competing phases."], "structure": {"cell": {"a": 8.72, "b": 8.768, "c": 9.046}, "sites": [["Sc", "8l", 0, 0.2971, 0.2381], ["Sc", "8m", 0.1921, 0, 0.1738], ["Sc", "8n", 0.2776, 0.3178, 0], ["Co", "4g", 0, 0.1581, 0], ["Co", "4i", 0, 0, 0.38], ["Ge", "2b", 0, 0.5, 0.5], ["Ge", "2d", 0.5, 0, 0.5]], "relaxed_in": "r²SCAN", "starting_structure": "a calculated one from the Alexandria database"}, "values": {"mean_charges_e": {"Sc": 1.22, "Co": -2.28, "Ge": -2.34}, "charges_of_unlike_sites_e": {"Sc1": 1.13, "Sc2": 1.25, "Sc3": 1.26, "Ge1": -2.44, "Ge2": -2.25}, "mean_basin_volumes_Å3": {"Sc": 14.0, "Co": 25.3, "Ge": 34.8}, "electrons_outside_the_atoms_per_formula_unit": 0.39}, "ground_state": {"method": "r²SCAN", "program": "our DFT code", "energy_above_hull_meV_per_atom": 42, "magnetic_order": "none"}, "notes_on_the_results": {"notes": ["The density has maxima away from the nuclei, whose 0.39 electrons per formula unit belong to no atom."]}, "run_times": {"this_property": ["Our DFT code, r²SCAN single point with Bader charges (18 atoms, 256 k-points): 24 s on 16 vCPUs (Intel Xeon)."]}}